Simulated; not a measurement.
{"formula": "Cs2Ni2PdS4", "space_group": "Fmmm", "property": "refractive index and optical absorption", "method": {"name": "r²SCAN+rVV10 by independent particles, moved to HSE06's gap, without excitons, local fields, phonons or spin–orbit coupling", "program": "dft", "known_error": "In our tests on 54 crystals with direct gaps over 1.2 eV, it missed the refractive index measured below the gap by 3% on average, while Abbe numbers were about a quarter too high, and absorption near the edge was often only half the measured."}, "notes": ["The onsets share the error of HSE06's gap. In our tests on eight compounds of Cr, Fe, Co or Ni without moments, HSE06's gap was always wider than the measured one, by 0.5 to 2.3 eV, about as much as it lay above plain r²SCAN's.", "Coordinates of k are in the reciprocal axes of the conventional cell.", "The remaining notes are on the crystal's structure and ground state.", "The gap in r²SCAN+rVV10 is typically 20 to 30% too narrow, by our tests."], "structure": {"cell": {"a": 5.914, "b": 10.462, "c": 14.082}, "sites": [["Cs", "8i", 0, 0, 0.3363], ["Ni", "8e", 0.25, 0.25, 0], ["Pd", "4a", 0, 0, 0], ["S", "16m", 0, 0.1768, 0.103]], "relaxed_in": "r²SCAN+rVV10", "starting_structure": "a calculated one from the Open Quantum Materials Database"}, "values": {"refractive_index_at_long_wavelengths": 2.45, "electronic_permittivity": 5.99, "refractive_index_at_589_nm": 2.7, "refractive_index_at_589_nm_by_polarisation": {"along a": 2.68, "along b": 2.83, "along c": 2.6}, "birefringence_at_long_wavelengths": 0.206, "birefringence_at_589_nm": 0.232, "abbe_number": null, "onset_of_direct_absorption_at_1_per_μm_eV": 2.56, "onset_above_band_gap_eV": 0.27, "onset_of_direct_absorption_at_10_per_μm_eV": 2.78, "direct_absorption_at_589_nm_per_μm": 0, "efficiency_of_an_ideal_solar_cell_0.5_μm_thick_by_direct_absorption_percent": 9.7}, "ground_state": {"method": "r²SCAN+rVV10", "program": "dft", "energy_above_hull_meV_per_atom": 4, "magnetic_order": "none"}, "notes_on_the_results": {"notes": ["Every transition is moved up by 1.22 eV, which makes the least direct gap 2.55 eV, as in HSE06. The band gap in HSE06 is 2.29 eV, and without phonons nothing is absorbed between the two.", "The transition across r²SCAN+rVV10's least direct gap, at a point near k = (0.17, 0.61, 1), is weak: its Kane energy 2|p|²/m is 0.04 eV, as a mean over polarisations (0.00 along a, 0.00 along b and 0.11 along c). The first transition at that point whose mean Kane energy is 1 eV or more lies 1.70 eV higher.", "Some polarisation reaches 1 per μm at 2.55 eV, and at 3.19 eV all of them do, a spread of 0.64 eV. By axis, it is first reached at 3.19 eV along a, 3.02 eV along b and 2.55 eV along c.", "Up to 10 eV, the mean ε₂, smoothed by 0.1 eV, has peaks of 10 at 3.5 eV, 5.3 at 4.6 eV, 5.3 at 6.2 eV and 5.3 at 7.9 eV.", "The mean index rises by 0.3751 from 656 to 486 nm, for an Abbe number of 4.5, which doesn't count, since the crystal absorbs at or near those wavelengths.", "Sunlight (AM1.5G) offers 9.1 mA/cm² above the band gap of 2.29 eV, of which a film 500 nm thick on a mirror, with no reflection at its front, absorbs 5.3 by direct transitions. With only the radiative loss of a perfect absorber with that gap, a film's efficiency would be 9.7%."]}, "run_times": {"this_property": ["HSE06 single point with band energies (9 atoms, 81 k-points, bands at 8 k-points): 37 s on 16 vCPUs (Intel Xeon).", "r²SCAN+rVV10 single point with independent-particle optics (9 atoms, 96 k-points, 48-point k-mesh for the optics, 104 bands, k·p interpolation between the k-points): 48 s on 4 vCPUs (Intel Xeon).", "r²SCAN+rVV10 single point with independent-particle optics (9 atoms, 96 k-points, 1 k-point for the optics, 29 empty bands): 26 s on 4 vCPUs (Intel Xeon).", "Together these used 15 vCPU-minutes."]}}